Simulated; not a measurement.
{"formula": "Ni2PdTiO6", "space_group": "R3", "property": "infrared spectrum", "method": {"name": "r²SCAN+U (U = 2.4 eV on Ni and 1.4 eV on Ti), from the harmonic vibrations at Γ and the Born charges, with those charges from Berry phases, and with the electronic permittivity in HSE06", "program": "dft", "known_error": "In our tests of r²SCAN on 200 measured infrared and Raman lines of 41 crystals, half of the frequencies were within 1.6% and nine in ten within 7%, soft ones worst, but no intensity was compared with a measurement; none of those tests was on a magnet."}, "notes": ["In our tests HSE06's electronic permittivity was 5% below the measured one in MnO, and 7 to 25% below PBEsol+U's in four oxides.", "By symmetry, the optical modes are 9A + 9E, seen in both Raman and infrared spectra.", "Only a few kinds of bond are examined in naming a mode's motion, so it may also stretch others.", "The lines are at their harmonic, transverse frequencies. Stability away from Γ wasn't calculated. Intensities are areas, averaged over directions and for a mole of the formula as it's written. A relative one has the largest as 100. Brackets give the direction of the field that is absorbed. Only the main shares of the kinetic energy are given.", "The remaining notes are on the crystal's structure and ground state.", "In our tests on oxides of divalent Mn or Ni, the gap in r²SCAN with a U was mostly too narrow, by up to 1.8 eV.", "r²SCAN+U can choose the wrong magnetic order, or give one to a crystal that really has none."], "values": {"infrared_active_lines": 18, "strongest_line_cm-1": 473, "its_intensity_km_per_mol": 3199, "total_intensity_km_per_mol": 12636, "highest_polar_longitudinal_frequency_cm-1": 736, "lines": [{"frequency_cm-1": 185, "symmetry": "A (∥ c)", "relative_intensity": 4, "raman_active": true, "kinetic_energy": "Ni 72%, Ti 22%"}, {"frequency_cm-1": 222, "symmetry": "E (⊥ c)", "relative_intensity": 17, "raman_active": true, "kinetic_energy": "Ni 67%, Ti 25%"}, {"frequency_cm-1": 231, "symmetry": "A (∥ c)", "relative_intensity": 0, "raman_active": true, "kinetic_energy": "Ni 58%, Pd 26%"}, {"frequency_cm-1": 231, "symmetry": "E (⊥ c)", "relative_intensity": 14, "raman_active": true, "kinetic_energy": "Ni 48%, Pd 27%, Ti 17%"}, {"frequency_cm-1": 267, "symmetry": "E (⊥ c)", "relative_intensity": 15, "raman_active": true, "kinetic_energy": "O 62%, Ti 17%, Ni 17%"}, {"frequency_cm-1": 298, "symmetry": "A (∥ c)", "relative_intensity": 59, "raman_active": true, "kinetic_energy": "O 53%, Ti 33%"}, {"frequency_cm-1": 302, "symmetry": "E (⊥ c)", "relative_intensity": 41, "raman_active": true, "kinetic_energy": "O 63%, Ni 22%"}, {"frequency_cm-1": 343, "symmetry": "E (⊥ c)", "relative_intensity": 2, "raman_active": true, "kinetic_energy": "O 68%, Pd 18%"}, {"frequency_cm-1": 360, "symmetry": "A (∥ c)", "relative_intensity": 1, "raman_active": true, "kinetic_energy": "O 34%, Pd 27%, Ti 20%"}, {"frequency_cm-1": 402, "symmetry": "A (∥ c)", "relative_intensity": 2, "raman_active": true, "kinetic_energy": "O 95%"}, {"frequency_cm-1": 445, "symmetry": "E (⊥ c)", "relative_intensity": 10, "raman_active": true, "kinetic_energy": "O 94%"}, {"frequency_cm-1": 445, "symmetry": "A (∥ c)", "relative_intensity": 10, "raman_active": true, "kinetic_energy": "O 95%"}, {"frequency_cm-1": 473, "symmetry": "E (⊥ c)", "relative_intensity": 100, "raman_active": true, "kinetic_energy": "O 81%"}, {"frequency_cm-1": 526, "symmetry": "A (∥ c)", "relative_intensity": 42, "raman_active": true, "kinetic_energy": "O 92%", "motion": "stretches Pd–O"}, {"frequency_cm-1": 534, "symmetry": "A (∥ c)", "relative_intensity": 16, "raman_active": true, "kinetic_energy": "O 98%"}, {"frequency_cm-1": 551, "symmetry": "E (⊥ c)", "relative_intensity": 59, "raman_active": true, "kinetic_energy": "O 96%", "motion": "stretches Ti–O and Pd–O"}, {"frequency_cm-1": 620, "symmetry": "E (⊥ c)", "relative_intensity": 0, "raman_active": true, "kinetic_energy": "O 95%", "motion": "stretches Pd–O"}, {"frequency_cm-1": 698, "symmetry": "A (∥ c)", "relative_intensity": 4, "raman_active": true, "kinetic_energy": "O 99%", "motion": "stretches Ti–O and Pd–O"}]}, "structure": {"cell": {"a": 5.054, "c": 13.764}, "sites": [["Ni", "3a", 0, 0, 0], ["Ni", "3a", 0, 0, 0.4931], ["Pd", "3a", 0, 0, 0.6936], ["Ti", "3a", 0, 0, 0.2019], ["O", "9b", 0.0315, 0.6852, 0.2658], ["O", "9b", 0.037, 0.3549, 0.7672]], "relaxed_in": "r²SCAN+U (U = 2.4 eV on Ni and 1.4 eV on Ti)", "starting_structure": "a calculated one from the Alexandria database"}, "ground_state": {"method": "r²SCAN+U", "program": "dft", "energy_above_hull_meV_per_atom": 53, "magnetic_order": "ferrimagnetic"}, "notes_on_the_results": {"notes": ["The Born charges, as means over directions and each element's atoms, are 1.99 for Ni, 3.49 for Pd, 7.03 for Ti and −2.42 for O. A line's dipole needn't follow from the mean Born charges, since their principal values run from −4.96 to −1.19 for O.", "The remaining notes are on the crystal's structure and ground state.", "Its opposed Ni moments are equal, as in an antiferromagnet, and it counts as ferrimagnetic only because no symmetry relates their sites."]}, "run_times": {"this_property": ["r²SCAN+U finite-difference Γ-point phonons with their ground state (10 atoms, 6×6×6 k-mesh, spin-polarised): 2.5 min on 16 vCPUs (AMD EPYC).", "r²SCAN+U single point with Berry-phase polarisation, 21 runs (10 atoms, 8×8×8 k-mesh, spin-polarised): 14 to 46 s each on 16 vCPUs (AMD EPYC), summing to 11 min.", "HSE06 single point (10 atoms, 98 k-points, spin-polarised): 30 s on 16 vCPUs (AMD EPYC).", "HSE06 DFPT permittivity and Born charges with their ground state (10 atoms, 98 k-points, further k-points of its own for the field's response, spin-polarised): 2.0 min on 32 vCPUs (AMD EPYC).", "Together these used 4.9 vCPU-hours."]}}